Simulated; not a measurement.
{"title": "Diffusion of Ag through TaSi₂, by Ta vacancies", "series": ["Ag in silicides, on a metal's site", "Guests in TaSi₂, on the Ta site"], "method": "Plane-wave PAW DFT in our DFT code, in a neutral periodic cell of the ideal crystal, of fixed size, at 0 K, with no zero-point energy or spin–orbit coupling. The learned potential PET-OMat-S 1.0 proposed starting structures, and gives none of the values. r²SCAN relaxed them with quicker settings: a 2×2×2 k-mesh, a smearing of 0.2 eV, coarser grids, larger cores for a host's late metals, and plane waves that fade out around 390 eV. r²SCAN's energies are single points at those structures, on a 5×5×5 mesh (interpolated from a coarser one) with that cutoff at 450 eV and a search for lower electronic and magnetic states, and are extrapolated from a smearing of 0.1 eV to none. PBEsol, RPBE and optB86b-vdW gave single points on the coarse mesh, with spin only where r²SCAN has moments and with those structures stretched to each one's own lattice, and take r²SCAN's correction for the mesh. Tantalum has 13 valence electrons.", "search": "The potential found 17 forms and tried 79 paths between them. r²SCAN then made 26 relaxations, screened the saddles that could matter by single points, and made 17 climbing-image elastic bands, from bent starts. No saddle's vibrations were calculated. The search allows one vacancy, within 5.9 Å of the guest, and at most one host atom on a wrong site, so it leaves out clusters of vacancies. This is diffusion through the perfect lattice, while in a real film grain boundaries are often much faster.", "definitions": "The migration barrier is the highest saddle of the lowest path found on which the guest can travel without end, over the defect's lowest form. The pair has to travel as a whole, so the vacancy must also get round the guest, or leave it and come back. A binding energy is positive where the two attract. The activation energies are the highest saddle over the lone guest on its site, with and without the cost of making the vacancy, and hold at low temperature while few guests are paired. But where a vacancy costs less than the binding energy, most guests on these sites are paired in equilibrium, so the one with equilibrium vacancies counts from the pair, and equals the migration barrier. Clusters aren't allowed for. A guest that prefers another sort of site has to pay that difference too. A removed host atom goes to a reservoir at either of two limits. Each is where the host meets that pure element (body-centred cubic Ta; diamond-cubic Si) or, if that comes first, where the other element's vacancies cost nothing. Each method has its own limits, which are named as in r²SCAN. These are outer bounds, which ignore antisites, the host's other compounds and any that the guest would form. A relaxation volume is by how much the defect would swell the crystal at a fixed shape (which the bulk modulus also assumes), and directions are on the conventional cell's three axes.", "known_errors": "Against measurements, the main method's activation energies with equilibrium vacancies, taken at a pure element's chemical potential or midway between the two and not at these records' narrower limits, were 51% off on average (2.25 eV, and at worst 101% too high, for Mo in MoSi₂) for 10 cases in TiC, ZrC, NbC, NiAl, MoSi₂, TiSi₂, CoSi₂ and TiN, and 9 were too high. That misses our mark for the values. The other functionals erred alike. The cell's size and the search's limits explain a part. The rest, which wasn't tested, is probably that real samples are off stoichiometry, and diffuse by clusters of defects or along boundaries. So diffusion in a real film may be many decades faster. The barrier wasn't checked apart from the other terms. In tests, a final mesh 1.6 times as dense moved 9 barriers by 0.01 eV on average (0.4% of their size, and 0.03 eV at most), and 21 vacancies' formation energies by 0.03 eV on average (1.4% of their size, and 0.13 eV at most). Cells of twice the size moved 14 barriers by 0.09 eV on average (3.0% of their size, and 0.39 eV at most), and 12 vacancies' formation energies by 0.07 eV on average (2.3% of their size, and 0.29 eV at most). VASP in our DFT code's place moved 7 barriers by 0.01 eV on average (0.3% of their size, and 0.02 eV at most), and 4 vacancies' formation energies by 0.01 eV on average (0.3% of their size, and 0.02 eV at most). The search can miss a lower path or form. Of 53 routes that a test searched again, twice as hard and with other potentials, 4 ended with a saddle or a resting form over 0.1 eV lower, and 2 with one that much higher, by up to 23% of the barrier. Binding energies are less sure in proportion. The denser mesh moved 7 of them by 0.03 eV on average (9% of their size, and 0.06 eV at most), and the larger cells moved 10 by 0.04 eV (10%, and 0.14 eV at most).", "doubts": ["Some of these results are doubtful; see the notes after them."], "host": {"name": "TaSi₂", "structure": "CrSi₂ type", "space_group": "P6_222 (180)", "r²SCAN lattice constants, Å": [4.777, 4.777, 6.556], "r²SCAN bulk modulus, GPa": 196, "supercell": "162 sites, at least 13.11 Å from their images", "formation energy, eV per atom": {"r²SCAN": -0.46, "PBEsol": -0.58, "RPBE": -0.44, "optB86b-vdW": -0.45}, "r²SCAN mean Bader charges, e": {"Ta": 0.94, "Si": -0.47}, "r²SCAN chemical potentials, in eV from the pure elements'": {"Ta-rich": {"Ta": 0.0, "Si": -0.69}, "Si-rich": {"Ta": -1.38, "Si": 0.0}}}, "values": {"migration barrier, eV": {"r²SCAN": 5.63, "PBEsol": 5.55, "RPBE": 5.3, "optB86b-vdW": 5.35}, "vacancy's formation energy, eV": {"against pure Ta": {"r²SCAN": 3.39, "PBEsol": 3.29, "RPBE": 2.99, "optB86b-vdW": 3.09}, "Ta-rich": {"r²SCAN": 3.39, "PBEsol": 3.29, "RPBE": 2.99, "optB86b-vdW": 3.09}, "Si-rich": {"r²SCAN": 2.02, "PBEsol": 1.54, "RPBE": 1.66, "optB86b-vdW": 1.73}}, "activation energy with equilibrium vacancies, eV": {"Ta-rich": {"r²SCAN": 8.82, "PBEsol": 8.69, "RPBE": 8.11, "optB86b-vdW": 8.26}, "Si-rich": {"r²SCAN": 7.44, "PBEsol": 6.94, "RPBE": 6.77, "optB86b-vdW": 6.9}}, "binding energy of the lowest pair, eV": {"r²SCAN": 0.2, "PBEsol": 0.15, "RPBE": 0.18, "optB86b-vdW": 0.18}, "activation energy at a fixed concentration of vacancies, eV": {"r²SCAN": 5.43, "PBEsol": 5.4, "RPBE": 5.12, "optB86b-vdW": 5.17}, "r²SCAN binding energy of a pair 4.78 Å apart, partly with the quicker settings, eV": 0.04, "the path's highest hop that moves the guest": {"in which": "the guest moves 4.65 Å", "its top over the lowest pair, eV": {"r²SCAN": 3.77, "PBEsol": 3.99, "RPBE": 3.66, "optB86b-vdW": 3.76}}, "directions": "That barrier is for travel in all three dimensions.", "agreement": "r²SCAN, PBEsol, RPBE and optB86b-vdW put the migration barrier from 5.30 to 5.63 eV, a spread of 6% of r²SCAN's value."}, "rates": {"about": "Each is log₁₀ of a rate in s⁻¹, as ν exp(−E/kT) with that functional's energy. ν is 3.7 THz, the frequency in a sine-shaped well of the limiting hop's r²SCAN height, length and mass. That leaves out the entropy and the number of equivalent hops, which can add two or more decades, and an error of 0.1 eV is 0.75 decades at 400 °C.", "one pair's passages over the highest saddle": {"100 °C": {"r²SCAN": -63.5, "PBEsol": -62.4, "RPBE": -59.0, "optB86b-vdW": -59.7}, "400 °C": {"r²SCAN": -29.6, "PBEsol": -29.0, "RPBE": -27.1, "optB86b-vdW": -27.5}, "800 °C": {"r²SCAN": -13.9, "PBEsol": -13.5, "RPBE": -12.3, "optB86b-vdW": -12.6}}}, "the lowest form, in r²SCAN": {"form": "The guest is on a site of Ta, 0.03 Å from its centre. Empty site: Ta (4.7 Å from the guest).", "guest's nearest atoms' distances, Å": {"Si": [2.6, 2.63, 2.64, 2.7, 2.79, 2.8, 2.81, 2.91, 2.93, 2.94], "Ta": [3.23, 3.24, 3.26, 3.26]}, "guest's Bader charge, e": -0.14, "guest's Bader volume, Å³": 15.8, "guest's moment, μB": 0.0, "relaxation volume, Å³": -1.0, "atoms around the guest (x y z from it, Å)": "Si 1.18 -0.65 -2.23; Si -1.21 -0.64 2.25; Si 1.20 0.65 2.27; Si -1.39 0.73 -2.19; Si 2.44 -1.36 0.06; Si 2.45 1.36 -0.01; Si -2.45 -1.38 0.00; Si -0.01 2.91 0.03; Si 0.00 -2.92 0.02; Si -2.53 1.49 -0.14; Ta 1.21 2.07 -2.16; Ta -1.21 -2.07 -2.18; Ta -1.20 2.07 2.22; Ta 1.20 -2.07 2.22"}, "the highest saddle, in r²SCAN": {"on a hop in which": "an atom of Ta moves 3.3 Å", "guest's nearest atoms' distances, Å": {"Si": [2.58, 2.59, 2.6, 2.62, 2.65, 2.69, 2.82, 2.84, 2.99, 3.08], "Ta": [3.03, 3.3, 3.35]}, "guest's Bader charge, e": -0.23, "guest's Bader volume, Å³": 16.0, "guest's moment, μB": 0.0, "relaxation volume, Å³": 8.1, "atoms around the guest (x y z from it, Å)": "Si 1.10 0.76 2.21; Si -2.37 1.02 -0.31; Si 1.01 -0.53 -2.34; Si 2.29 -1.27 -0.05; Si -1.41 -0.50 2.18; Si 2.21 1.52 -0.10; Si -0.21 -2.81 -0.09; Si -1.30 0.73 -2.41; Si -2.67 -1.33 -0.16; Ta 0.99 -1.93 2.11; Si -0.34 3.06 -0.03; Ta 0.95 2.20 -2.26; Ta -1.40 -1.97 -2.32"}, "path": {"about": "Energies here are r²SCAN's with the quicker settings, over form A, which is the lowest with the final ones. These hops can be repeated without end, and each round advances the guest by 4.37 Å along [0 0 1] on average.", "forms": {"A": {"energy, eV": 0.0, "form": "The guest is on a site of Ta, 0.03 Å from its centre. Empty site: Ta (4.7 Å from the guest)."}, "B": {"energy, eV": 0.17, "form": "The guest is on a site of Ta, 0.02 Å from its centre. Empty site: Ta (4.8 Å from the guest)."}, "C": {"energy, eV": 0.16, "form": "The guest is on a site of Ta, 0.13 Å from its centre. Empty site: Ta (3.1 Å from the guest)."}}, "hops": [{"from": "A", "to": "B", "in which": "an atom of Ta moves 3.3 Å", "top, eV": 5.36}, {"from": "B", "to": "C", "in which": "an atom of Ta moves 3.3 Å", "top, eV": 5.66}, {"from": "C", "to": "C", "in which": "the guest moves 2.99 Å", "top, eV": 1.19}, {"from": "C", "to": "B", "in which": "an atom of Ta moves 3.3 Å", "top, eV": 5.66}, {"from": "B", "to": "A", "in which": "an atom of Ta moves 3.3 Å", "top, eV": 5.36}, {"from": "A", "to": "A", "in which": "the guest moves 4.65 Å", "top, eV": 3.79}]}, "notes_on_the_results": {"doubts": ["A host atom's hop limits the path, and atoms can take wrong sites well under its top. Cycles with two host atoms on wrong sites weren't tried, so the barrier is an upper bound.", "The search stopped with hops still untried that might give a lower path."]}, "run_times": ["r²SCAN relaxation of the perfect supercell, in our DFT code (162 atoms): 145 s on 16 vCPUs (AMD EPYC).", "r²SCAN single points at the full cutoff, on the fine mesh with a search for lower electronic states, and on the coarse mesh, in our DFT code, 7 runs (161 to 162 atoms): 392 to 646 s each on 32 vCPUs (AMD EPYC).", "single points in PBEsol, RPBE, optB86b-vdW, in our DFT code, 4 runs (161 to 162 atoms): 154 to 745 s each on 8 vCPUs (AMD EPYC).", "relaxations of a reference crystal or molecule in each functional, in our DFT code, 8 runs (1 to 9 atoms): 5 to 46 s each on 8 vCPUs (AMD EPYC).", "a search for forms and paths with the learned potential PET-OMat-S 1.0, which only proposes structures (161 atoms): 2,198 s on 8 vCPUs (AMD EPYC).", "a stretch of the search for the lowest path, which is many r²SCAN relaxations and elastic bands, in our DFT code, 7 runs (161 atoms): 230 to 4,690 s each on 16 vCPUs (AMD EPYC, Intel Xeon).", "a search for single sites' forms with the learned potential PET-OMat-S 1.0, which only proposes structures, 2 runs (161 to 162 atoms): 84 to 294 s each on 4 vCPUs (AMD EPYC, Intel Xeon).", "r²SCAN relaxations of one site, in our DFT code, 2 runs (161 to 162 atoms): 158 to 478 s each on 8 vCPUs (AMD EPYC)."]}